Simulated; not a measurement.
{"formula": "TiCo4Si2", "space_group": "P4_2/mnm", "property": "orbital make-up of the electronic states", "method": {"name": "r²SCAN, with Löwdin's projections of the states", "program": "our DFT code", "known_error": "In our tests on 61 crystals, our DFT code and VASP agreed within 0.05 eV on a centre and 1 point on a share nine times in ten, but another choice of orbitals often changes a share by 10 to 60% of itself, and typically moves a centre by 0.1 eV, or by 0.3 for an early metal's d and 0.7 for a metal's p."}, "notes": ["Our DFT code projects the states on free atoms' orbitals, made orthogonal by Löwdin's method, and our own script averages over energy, so counts and shares are approximate.", "A shell's centre is the mean energy of the middle 80% of its filled states, over all its element's atoms, and its marks are the means around their 10% and 90% points. Its count includes its share of the bonds, so a formally empty shell has one too.", "Energies are from the Fermi level, and states are counted down to −12 eV, or −17 for Ti 3d and Si 3p. A shell may have gaps between its marks, so its centre is a mean and needn't be a level. Weight in a distant band can pull a mark far out, and the centre too.", "Densities of states are of both spins, and are converged to about 5%, except beside narrow peaks and in dips. Those at the Fermi level are averaged over about 0.1 eV, so beside a steep edge they take in its tail.", "The rest of the states lies in shells that aren't named, such as most elements' outer s, or in no orbital, as between the atoms. Most metals' empty p shells aren't projected on, so their neighbours' counts and shares take in part of that weight.", "The remaining notes are on the crystal's structure and ground state.", "r²SCAN puts the magnetic metals Cr, Fe and Co too low in energy beside many of their compounds, so one that has been made can seem unstable, most of all where that element is among its competing phases.", "r²SCAN can give a metal moments that are too large, or that the real one lacks, and can choose the wrong order."], "values": {"filled_shells": {"Ti 3d": {"electrons_per_atom": 3.0, "centre_eV": -1.95, "lower_mark_eV": -5.6, "upper_mark_eV": -0.3}, "Co 3d": {"electrons_per_atom": 7.8, "centre_eV": -2.75, "lower_mark_eV": -4.9, "upper_mark_eV": -1.0}, "Si 3p": {"electrons_per_atom": 3.2, "centre_eV": -4.26, "lower_mark_eV": -6.5, "upper_mark_eV": -1.3}}, "states_at_the_fermi_level_per_eV_per_atom": 0.72, "mean_states_per_eV_per_atom_in_ranges_from_the_fermi_level": {"−1.5 to 0 eV": 0.87, "−0.3 to 0 eV": 0.65, "0 to 0.3 eV": 0.89, "0 to 1.5 eV": 0.85}, "shares_at_the_fermi_level_percent": {"Co 3d": 64, "Ti 3d": 23, "Si 3p": 7, "the rest": 6}, "states_at_the_fermi_level_per_eV_per_atom_of_its_element": {"Ti 3d": 1.14, "Co 3d": 0.81, "Si 3p": 0.18}}, "structure": {"cell": {"a": 6.702, "c": 3.759}, "sites": [["Ti", "2a", 0, 0, 0], ["Co", "8i", 0.1506, 0.5968, 0], ["Si", "4f", 0.2872, 0.2872, 0]], "relaxed_in": "r²SCAN", "starting_structure": "a guess, made by putting other elements into a structure that a learned potential had relaxed, and scaling its cell"}, "ground_state": {"method": "r²SCAN", "program": "our DFT code", "energy_above_hull_meV_per_atom": 145, "magnetic_order": "ferromagnetic"}, "notes_on_the_results": {"notes": ["Within 1.5 eV of the Fermi level the density of states, per eV and atom and averaged over about 0.1 eV, is highest (1.49) at −1.30 eV. Within 1.5 eV of the Fermi level it is lowest (0.59) at −0.35 eV."]}, "run_times": {"this_property": ["Our DFT code, r²SCAN single point with density of states (14 atoms, 360 k-points, 1,800-point k-mesh for the density of states, spin-polarised): 55 s on 16 vCPUs (AMD EPYC)."]}}